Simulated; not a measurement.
{"formula": "Cs4CeY3S8", "space_group": "R-3m", "property": "band gap", "method": {"name": "HSE06, without phonons or spin–orbit coupling", "program": "dft", "known_error": "We have no test on such magnets, and in our tests on 44 magnetic insulators of 3d metals HSE06 missed the measured gap by 0.7 eV on average."}, "notes": ["Whether the gap is direct is left open, since the calculated cell is nearly 4 copies of a smaller one, whose bands it folds together.", "The remaining notes are on the crystal's structure and ground state.", "r²SCAN leaves the 4f electron of trivalent Ce at the Fermi level, which can make an insulator a metal. A partly filled 4f shell has several states in r²SCAN, and a calculation can end in one that is up to 0.1 eV per atom above the lowest.", "r²SCAN+rVV10 can choose the wrong magnetic order, or give one to a crystal that really has none."], "caution": "The crystal's structure or ground state is in some doubt; see the notes after the results.", "values": {"band_gap_eV": 2.67, "gap_type": null, "least_direct_gap_eV": null}, "structure": {"cell": {"a": 8.223, "c": 24.068}, "sites": [["Cs", "3a", 0, 0, 0], ["Cs", "9e", 0.5, 0, 0], ["Ce", "3b", 0, 0, 0.5], ["Y", "9d", 0.5, 0, 0.5], ["S", "6c", 0, 0, 0.2275], ["S", "18h", 0.1623, 0.8377, 0.1051]], "relaxed_in": "r²SCAN+rVV10", "starting_structure": "a calculated one from the Alexandria database"}, "ground_state": {"method": "r²SCAN+rVV10", "program": "dft", "energy_above_hull_meV_per_atom": 7, "band_gap_eV": 0.5, "magnetic_order": "ferromagnetic", "kind_of_order_is_decided_in_this_method": false}, "notes_on_the_results": {"notes": ["The remaining notes are on the crystal's structure and ground state.", "The magnetic order is undecided, since the lowest states are too close to rank with confidence. The spins lie 8.2 Å or more apart and hardly couple, so they would be paramagnetic at all but the lowest temperatures."]}, "run_times": {"this_property": ["HSE06 single point with band energies (16 atoms, 16 k-points, bands at 3 k-points, spin-polarised): 4.7 min on 16 vCPUs (Intel Xeon)."]}}